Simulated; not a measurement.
{"step": "IrCl* → Ir* + Cl*", "face": "Ir(111)", "about": "Part of a network of reactions for the thermal atomic layer deposition of Ir on itself. The slab was cut from the crystal at rev-vdW-DF2's lattice (a = 3.859 Å), and is 11.1 Å thick, with its lowest 67% of atoms held. In rev-vdW-DF2's tests of this slab with Cl, CO and an adatom, a finer k-mesh than the energies' moved an energy of adsorption by up to 0.02 eV (1.0%), a wider cell (where the site was the same) by 0.05 eV (2.3%), and more held layers by 0.06 eV (2.9%), where the percentages are of those energies' mean size.", "method": "Plane-wave PAW DFT in our DFT code. rev-vdW-DF2 made the structures and vibrations, from starts that learned potentials proposed, and r²SCAN+rVV10, optB88-vdW and RPBE are single points on those structures. optB88-vdW is close kin to rev-vdW-DF2, so their agreement shows little, and RPBE has no dispersion, so it binds large fragments too weakly. A star marks what is adsorbed. Each fragment is alone in its cell on a clean face, where a film that grows is crowded and rough. Energies are electronic, with no zero-point energy unless they say so. The slab is Ir96, with its lowest 64 atoms held, in a cell of 1.03 nm² by 27.5 Å, with a dipole correction. Its k-mesh is 2×2 shifted for structures and 3×3 shifted for energies, which are extrapolated from a Gaussian smearing of 0.2 eV. Each energy had a search for lower electronic states. rev-vdW-DF2's also tested for a magnet, and the other methods have spin only where it found one. Wavenumbers are with the slab held still, so by the reduced mass the stretch of a bond to one of its atoms is too low, by up to about half where that atom is much the lighter. Reactants and products are each at their lowest found, and apart, from runs that aren't among those timed here. Atoms count as bonded within 1.22 times the sum of their covalent radii plus 0.1 Å, and hollows of different stacking aren't told apart.", "search": "The learned potential PET-MAD began 18 scans and 40 guesses with the bonds half made, and refined the lowest, which it also tried at 24 other places. Another learned potential climbed from 32 copies of the lowest tops. DFT tried 3 of the lowest paths, and a lower one may exist. Moves between sites and conformers are taken to be faster than the step. One calculator jumped between all these structures, which is the likely cause of any warning on its trajectory's energy.", "known_errors": ["Against 15 barriers of small molecules on Ru, Rh, Ir and NiAl, derived from measurements (three are those of functionals that match molecular beams, one of them RPBE), the mean absolute error was 0.41 eV (46% of the mean size) in rev-vdW-DF2, 0.50 (55%) in r²SCAN+rVV10, 0.35 (39%) in optB88-vdW and 0.16 (18%) in RPBE. On average rev-vdW-DF2 put the 7 from the gas 0.56 eV (77%) too low, the 5 splittings on the surface 0.29 eV (31%) too low and the 3 recombinations 0.28 eV (22%) too high. In rev-vdW-DF2, 29 differences between them of over 0.2 eV (0.87 on average) were 58% off, and 86% had the right sign. So rev-vdW-DF2 missed our pass mark (0.2 eV and 25%, with differences under 50% off and 85% right in sign). RPBE met it. Trends between faces are barely tested. No measured case had a halogen, a precursor or a large ligand, or was on Mo or a silicide.", "In all 26 whole reactions that were checked against tabulated enthalpies (of metal halides, carbonyls and RuO₄), all four methods put the way from the gaseous precursor to the film too far uphill, by a mean 1.6 to 1.9 eV a molecule (47% to 57% of the mean size). Their spread doesn't show this error, and how it's shared among the steps is unknown.", "A random 162 steps were searched again on PET-MAD alone, about three times as hard and from another seed. In rev-vdW-DF2 its top was over 0.1 eV lower (about 14% of a typical barrier) in 24, and that much higher in 11. Only 10 of the lower ones were converged saddles that lead to the products, and those were at most 0.5 eV lower.", "As a test of the program alone, VASP made r²SCAN+rVV10 single points on the same structures for 1099 steps of smaller fragments without spin. Its barriers differed from our DFT code's by a mean 0.004 eV (0.6% of their mean size), and by at most 0.03."], "outcome": "The top is a saddle that was converged on DFT's forces, with a negative curvature along its mode. DFT relaxations from its two sides gave the structures before and after it. Those could stop at 0.05 eV/Å, so either may be a shelf and no true minimum.", "top_above_the_reactants_eV": {"rev-vdW-DF2": 1.1, "r²SCAN+rVV10": 1.14, "optB88-vdW": 1.09, "RPBE": 1.41, "range": "0.32 eV, 27% of their mean size (0.05 eV without RPBE)"}, "reaction_energy_eV": {"rev-vdW-DF2": 0.87, "r²SCAN+rVV10": 0.85, "optB88-vdW": 0.91, "RPBE": 1.25, "range": "0.40 eV, 41% of their mean size (0.06 eV without RPBE)", "signs": "agree"}, "rates": {"about": "By transition-state theory, at kT/h over the highest in free energy of the top and the two sides, with no tunnelling, diffusion or count of equivalent paths. Where two fragments meet, a constant is per site, and is to be multiplied by both coverages. The adsorbate's atoms vibrate harmonically on a rigid slab, with imaginary modes and those under 50 cm⁻¹ raised to that, which understates the entropy of what is loosely bound.", "°C": [200, 300, 400], "forward": {"rev-vdW-DF2_zero_point_change_to_the_top_eV": -0.01, "rev-vdW-DF2_prefactor_over_the_top_at_300_°C_per_s": "2.3e+12", "log10_rate_constant_per_s": {"rev-vdW-DF2": [0.7, 2.8, 4.2], "r²SCAN+rVV10": [0.4, 2.5, 3.9], "optB88-vdW": [0.9, 2.9, 4.3], "RPBE": [-2.5, 0.1, 2.0], "range": [3.4, 2.8, 2.3], "range_without_RPBE": [0.5, 0.4, 0.4]}}, "backward": {"rev-vdW-DF2_zero_point_change_to_the_top_eV": -0.01, "rev-vdW-DF2_prefactor_over_the_top_at_300_°C_per_s": "6.7e+12", "log10_rate_constant_per_s": {"rev-vdW-DF2": [10.4, 10.8, 11.1], "r²SCAN+rVV10": [9.9, 10.4, 10.8], "optB88-vdW": [11.0, 11.3, 11.6], "RPBE": [11.2, 11.5, 11.7], "range": [1.3, 1.1, 0.9], "range_without_RPBE": [1.1, 0.9, 0.8]}}}, "in_rev-vdW-DF2": {"apart": {"IrCl*": "Ir to 3 Ir", "Ir*": "Ir to 3 Ir", "Cl*": "Cl to 3 Ir"}, "along_the_path": {"before": {"eV_against_the_top_on_the_structures_mesh": -0.45, "parting_Ir1–Cl2_Å": 2.39, "bonded": "Ir to 3 Ir; Cl to 1 Ir"}, "top": {"eV_against_the_top_on_the_structures_mesh": 0.0, "parting_Ir1–Cl2_Å": 3.48, "bonded": "Ir to 3 Ir; Cl to 1 Ir"}, "after": {"eV_against_the_top_on_the_structures_mesh": -0.17, "parting_Ir1–Cl2_Å": 4.18, "bonded": "Ir to 3 Ir; Cl to 3 Ir"}}, "at_the_top": {"bonds_to_the_slab_Å": {"Ir1–Ir(s)": [2.45, 2.46, 2.46], "Cl2–Ir(s)": [2.38]}, "bader_charge_e": -0.41, "bader_charges_e": {"Ir1": -0.02, "Cl2": -0.39}, "work_function_eV": {"clean": 5.75, "with_it": 5.38}, "d_band_centre_of_the_bonded_atoms_when_clean_eV": -2.13, "largest_move_of_a_slab_atom_Å": 0.15, "wavenumbers_cm-1": "79i 44 88 90 161 252", "structure_Å": "Ir1 0.00 0.00 1.84; Cl2 3.31 0.96 2.25; Ir(s) -1.51 -0.83 0.08; Ir(s) 1.41 -0.86 0.04; Ir(s) -0.05 1.71 0.08; Ir(s) 2.71 1.60 0.03"}}, "run_times": ["a search for a fragment's poses with the learned potential PET-MAD (98 atoms): 146 s on 16 vCPUs (AMD EPYC).", "a search for a step's saddles with the learned potential PET-MAD (98 atoms): 763 s on 16 vCPUs (AMD EPYC).", "rev-vdW-DF2 search for a saddle and its ends in our DFT code, with the learned potential PET-MAD choosing the steps (98 atoms): 1,237 s on 16 vCPUs (AMD EPYC).", "rev-vdW-DF2 relaxation of a slab in our DFT code (96 atoms): 58 s on 16 vCPUs (AMD EPYC).", "rev-vdW-DF2 single point on a slab in our DFT code, with a search for lower electronic states, 3 runs (96 to 98 atoms): 30 to 651 s each on 16 vCPUs (AMD EPYC).", "r²SCAN+rVV10 single point on a slab in our DFT code, with a search for lower electronic states, 2 runs (96 to 98 atoms): 206 to 234 s each on 16 vCPUs (AMD EPYC).", "optB88-vdW single point on a slab in our DFT code, with a search for lower electronic states, 2 runs (96 to 98 atoms): 52 to 97 s each on 16 vCPUs (AMD EPYC).", "RPBE single point on a slab in our DFT code, with a search for lower electronic states, 2 runs (96 to 98 atoms): 39 to 83 s each on 16 vCPUs (AMD EPYC).", "searches for saddles and their ends with a learned potential, and not DFT (98 atoms): 9 s on one shared H100.", "rev-vdW-DF2 force constants of an adsorbate by finite differences in our DFT code (98 atoms): 400 s on 16 vCPUs (AMD EPYC)."]}